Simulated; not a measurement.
{"material": "perovskite CaTiO₃ with 6 Sn for Ti in 8 formula units, with its cations in a quasi-random order, stress-free", "wanted": "its permittivity, soft modes and gap, as a capacitor's dielectric", "series": ["perovskite ATiO₃ with 6 Sn for Ti in 8 formula units, with its cations in a quasi-random order, stress-free: A changes", "perovskite CaTiO₃ with 6 M for Ti in 8 formula units, with its cations in a quasi-random order, stress-free: M changes", "perovskite CaTiO₃ with n times 1 Sn for Ti, with its cations in a quasi-random order, stress-free: the share changes"], "method": "Plane-wave PAW DFT in VASP 6.6.1 (a patched build, r10), at 0 K and without spin, in a neutral periodic cell, Ca₈Ti₂Sn₆O₂₄. It has a cutoff of 600 eV, mostly the GW potentials, a correction for Pulay stress, and 8 k-points, moved a quarter of a step off Γ. Its cations' order is the one in that cell whose pair correlations are nearest to a random alloy's. The learned potential PET-MAD searched for distortions from 34 shaken starts, and PBEsol relaxed its lowest 2 minima and went on from the lowest. As the cell repeats, its remaining Ti atoms form endless rows of sites under 4 Å apart. Each functional relaxed the atoms and the lattice itself, and went on downhill wherever a vibration at Γ was unstable, alone or with a strain, whose stiffness was taken from the learned potential. So only distortions with this cell's period were tried. Force constants are by central differences: along all 117 directions in PBEsol, and along the soft and polar ones (17 in r²SCAN+rVV10 and 17 in the LDA) in the others, with PBEsol's between the rest. Optical permittivities and Born charges are by perturbation theory, which VASP doesn't have for meta-GGAs. So each permittivity that is labelled r²SCAN+rVV10 has that functional's structure and forces, but PBEsol's optical part and Born charges on that structure. For fields of 1 MV/cm, the atoms are relaxed at fixed strain under the field's forces on their zero-field Born charges, with the symmetry that the field leaves. Gaps are on a finer mesh through Γ. A hybrid's is for the r²SCAN+rVV10 structure, as PBEsol's gap there plus the hybrid's change from it on a coarse mesh. The dielectric-dependent hybrid is PBE0 with its share of exact exchange set to 1 over PBEsol's mean optical permittivity there.", "definitions": "Permittivities are relative and at fixed strain, for one domain with classical ions at 0 K, and have no part from moving walls, hopping defects or carriers. a, b and c are the conventional axes of the ideal perovskite structure, as this cell deforms them. Where it shears them, values along a, b and c are along the three perpendicular directions that lie nearest to them. A mean is a third of the trace. A numerical range is for every force constant being 0.1 eV/Å² stiffer or softer, and a permittivity is given as over a value where a direction that carries a dipole is too flat to resolve. The permittivity between two fields is the change in electric displacement over the change in field, each applied to the relaxed cell. An axis's soft mode is the lowest transverse vibration that gives at least a tenth of the ions' permittivity along it, or else the one that gives most. Where several give about a tenth, a slight change in the forces can change which that is. A negative frequency is an imaginary one. A polar distortion is one that allows a polarisation which the ions on their ideal sites wouldn't, and may be only a dopant's off-centring. Shifts are from the nearest ideal sites, less the anions' mean shift. Their polarisation has no part from the electrons, and includes that of the atoms that move around a dopant or vacancy, which isn't ferroelectricity. Space groups hold within 0.012 Å, and coordinations are Hoppe's effective ones. A cell's framework is the bonds of the cations on Ti's sites, up to 1.3 times each one's mean length. The cell counts as its phase while it keeps most of the ideal framework's bonds, gains few others, and keeps roughly its shape, so it may be tilted, distorted, or rebuilt around a dopant.", "known_errors": ["Against measurements, where the first method is judged by marks that were set beforehand. In these checks alone, a cell with any polar distortion counts as having a 1/ε of 0, since none of the measured crystals is ferroelectric.", "1/ε of zirconates, hafnates, scandates and like perovskites at room temperature, in r²SCAN+rVV10, PBEsol and the LDA: 22 values are off by a mean 10%, 13% and 11%, or with signs −2.5%, −8% and −2.3% (mark 20%). That passes.", "1/ε between undoped oxides or their axes, in r²SCAN+rVV10, PBEsol and the LDA: 20 changes are off by 23%, 24% and 26% of their mean size (mark 50%); the sign is right in 20, 20 and 20 of 20 (mark 80%). That passes. Scored again afterwards, with each polar cell's own permittivity: 20 changes are off by 24%, 26% and 26% of their mean size; the sign is right in 20, 19 and 20 of 20.", "1/ε with doping or alloying, in rutile, perovskites and MgO, where Al in rutile has only a sign, in r²SCAN+rVV10, PBEsol and the LDA: 7 changes are off by 132%, 122% and 136% of their mean size (mark 50%); the sign is right in 8, 5 and 7 of 10 (mark 80%). That misses. Scored again afterwards, with each polar cell's own permittivity: 7 changes are off by 62%, 72% and 63% of their mean size; the sign is right in 8, 6 and 7 of 10.", "The permittivity in a field has no check against measurements for such oxides.", "Undoped oxides' soft modes at room temperature, in r²SCAN+rVV10, PBEsol and the LDA: 11 values are off by a mean 17%, 27% and 15%, or with signs −14%, −27% and −9% (mark 15%). That misses.", "Undoped oxides' lattice constants at room temperature, in r²SCAN+rVV10, PBEsol and the LDA: 12 values are off by a mean 0.2%, 0.3% and 1.2%, or with signs −0.2%, −0.3% and −1.2% (mark 0.5%). That passes.", "Undoped oxides' optical permittivity, which for the first method is PBEsol's on its structure, in r²SCAN+rVV10, PBEsol and the LDA: 7 values are off by a mean 15%, 16% and 15%, or with signs 15%, 16% and 15% (mark 10%). That misses.", "Undoped oxides' gaps, mostly optical ones, in HSE06, the dielectric-dependent hybrid, r²SCAN+rVV10, PBEsol and the LDA: 18 values are off by a mean 8%, 6%, 29%, 42% and 40%, or with signs −2.6%, 3.0%, −29%, −42% and −40% (mark 10%); 11 changes are off by 38%, 20%, 38%, 48% and 43% of their mean size (mark 50%); the sign is right in 10, 11, 10, 9 and 10 of 11 (mark 80%). That passes.", "Undoped CaTiO₃'s permittivity in r²SCAN+rVV10 is about 290 to 590 along its axes, against a measured 170 at room temperature (quoted by Železný and others).", "A ferroelectric cell's permittivity is that of one frozen domain. So a dopant or strain that makes it more polar can lower it here, and yet raise it at room temperature, by bringing the Curie point nearer. No such permittivity has a check against measurements.", "A finer k-mesh moved a soft mode's force constant by up to 0.1 eV/Å² in rutile, anatase and SrTiO₃, which is about 3% of a permittivity of 100, and 30% of one of 1,000. Equivalent axes can differ by as much. Four cases were repeated whole on finer meshes, which moved their gaps by under 1%.", "In the first 63 repeats in Quantum ESPRESSO, with other potentials, PBEsol's 1/ε differed by a median 3%. Soft crystals differed more: KTaO₃'s permittivity was about 330 here and 2,500 there, and BaO's 109 and 75.", "A doped cell is one arrangement, and not an average over them. So the arrangement, and the cell's shape, can decide the sign of a change, and of a trend with the share.", "The learned potential slightly favours polar forms. Of the first 135 cells that were searched again from another seed, two ended lower, by 1 and 4 meV per formula unit. "], "static_permittivity_along_a_b_c": {"r²SCAN+rVV10": [19.4, 19.8, 26.3], "PBEsol": [21.0, 21.4, 28.4], "LDA": [19.4, 19.9, 33.0]}, "mean_static_permittivity": {"r²SCAN+rVV10": 21.8, "PBEsol": 23.6, "LDA": 24.1}, "optical_permittivity_along_a_b_c": {"PBEsol on the r²SCAN+rVV10 structure": [4.67, 4.64, 4.59], "PBEsol": [4.69, 4.66, 4.6], "LDA": [4.64, 4.61, 4.6]}, "along c (the most polarisable axis in PBEsol)": {"static_permittivity's_numerical_range": {"r²SCAN+rVV10": [25.5, 27.2], "PBEsol": [27.3, 29.8], "LDA": [31.7, 34.5]}, "permittivity_between_fields_of_±1_MV_per_cm": {"r²SCAN+rVV10": 26.8, "PBEsol": 28.5, "LDA": 38.4}, "polarisation_gained_in_each_field_uC_per_cm2": {"r²SCAN+rVV10": [2.43, 2.14], "PBEsol": [2.52, 2.35], "LDA": [4.01, 2.61]}, "energy_stored_in_each_field_J_per_cm3": {"r²SCAN+rVV10": [1.25, 1.05], "PBEsol": [1.27, 1.16], "LDA": [2.37, 1.27]}}, "soft_mode_along_a_b_c_per_cm": {"r²SCAN+rVV10": [207, 212, 123], "PBEsol": [195, 201, 115], "LDA": [203, 209, 118]}, "its_share_of_the_ions'_permittivity": {"r²SCAN+rVV10": [0.1, 0.16, 0.16], "PBEsol": [0.12, 0.16, 0.2], "LDA": [0.12, 0.16, 0.24]}, "the_cell's_lowest_and_highest_optical_vibration_per_cm": {"PBEsol": [82, 739]}, "gap_eV": {"r²SCAN+rVV10": 3.69, "PBEsol": 3.01, "LDA": 3.23, "HSE06": 4.73, "dielectric-dependent hybrid": 5.16}, "dielectric-dependent_hybrid's_share_of_exact_exchange": 0.216, "space_group": {"r²SCAN+rVV10": "P2_1, with a polar distortion", "PBEsol": "P2_1, with a polar distortion", "LDA": "P2_1, with a polar distortion"}, "a_b_c_A": {"r²SCAN+rVV10": [3.914, 3.916, 3.912], "PBEsol": [3.917, 3.92, 3.918], "LDA": [3.881, 3.883, 3.87]}, "angles_deg": {"r²SCAN+rVV10": [90.0, 90.0, 91.6], "PBEsol": [90.0, 90.0, 91.7], "LDA": [90.0, 90.0, 91.9]}, "volume_per_formula_unit_A3": {"r²SCAN+rVV10": 59.92, "PBEsol": 60.13, "LDA": 58.28}, "mean_polar_shift_of_Ti_along_a_b_c_A": {"r²SCAN+rVV10": [0.0, 0.0, -0.096], "PBEsol": [0.0, 0.0, -0.106], "LDA": [0.0, 0.0, -0.079]}, "polarisation_of_the_ions'_shifts_by_formal_charges_uC_per_cm2": {"r²SCAN+rVV10": 4.6, "PBEsol": 5.1, "LDA": 3.8}, "mean_angle_at_the_anions_that_join_octahedra_deg": {"r²SCAN+rVV10": 147.9, "PBEsol": 147.1, "LDA": 146.6}, "what_explains_them_in_r²SCAN+rVV10": {"by_element": {"Ca": {"mean_bond_A": 2.436, "shortest_bond_A": 2.292, "coordination": 6.8, "largest_shift_A": 0.36, "mean_PBEsol_born_charge_along_a_b_c_e": [2.49, 2.44, 2.38]}, "Sn": {"mean_bond_A": 2.055, "shortest_bond_A": 2.04, "coordination": 6.0, "largest_shift_A": 0.02, "mean_PBEsol_born_charge_along_a_b_c_e": [4.47, 4.47, 4.18]}, "Ti": {"mean_bond_A": 1.961, "shortest_bond_A": 1.863, "coordination": 5.7, "largest_shift_A": 0.1, "mean_PBEsol_born_charge_along_a_b_c_e": [5.6, 5.47, 5.99]}, "O": {"largest_shift_A": 0.66, "mean_PBEsol_born_charge_along_a_b_c_e": [-2.41, -2.39, -2.34]}}, "framework's_bonds": {"ideal": 48, "lost": 0, "new": 0}, "valence_edge": {"over_the_mean_potential_at_the_oxygen_cores_eV": 121.7, "elements'_shares": {"O": 0.94}}, "conduction_edge": {"over_the_mean_potential_at_the_oxygen_cores_eV": 125.39, "elements'_shares": {"O": 0.4, "Sn": 0.3, "Ti": 0.24, "Ca": 0.06}}}, "changes": {"from": "perovskite CaTiO₃, stress-free", "1000 over the mean static permittivity": {"r²SCAN+rVV10": 43.8, "PBEsol": 42.2, "LDA": 36.3, "methods_agree_on_the_sign": "yes", "note": "In PBEsol this change is only an estimate, since a direction in the cell that it's compared with is too flat to resolve. With a force constant of 0.02 eV/Å² there, 1000 over that cell's permittivity is 0.2, but it could be from 0 to 0.9."}, "the permittivity between fields of ±1 MV/cm along the most polarisable axis": {"r²SCAN+rVV10": -164.2, "PBEsol": -179.5, "LDA": -110.6, "methods_agree_on_the_sign": "yes"}, "the gap, in eV": {"r²SCAN+rVV10": 0.85, "PBEsol": 0.58, "LDA": 0.81, "HSE06": 0.76, "dielectric-dependent hybrid": 1.3, "methods_agree_on_the_sign": "yes"}}, "r²SCAN+rVV10_structure": {"cell_A": [[7.827, -0.112, 0.0], [-0.112, 7.83, 0.0], [0.0, 0.0, 7.823]], "fractional_positions": {"Ca": "0.9742 0.0252 0.9970; 0.0106 0.9621 0.5003; 0.9624 0.5245 0.9969; 0.0299 0.4850 0.5009; 0.4701 0.0150 0.0009; 0.5376 0.9755 0.4969; 0.4894 0.5379 0.0003; 0.5258 0.4748 0.4970", "Sn": "0.2493 0.2500 0.2492; 0.2507 0.2500 0.7492; 0.2490 0.7500 0.2508; 0.2510 0.7500 0.7508; 0.7503 0.2506 0.2497; 0.7497 0.2494 0.7497", "Ti": "0.7526 0.7528 0.2391; 0.7474 0.7472 0.7391", "O": "0.3274 0.2849 0.9993; 0.0008 0.3024 0.1919; 0.1994 0.9975 0.1914; 0.1726 0.2151 0.4993; 0.0013 0.3015 0.8053; 0.2011 0.9978 0.8080; 0.2199 0.6777 0.0009; 0.9910 0.7049 0.2996; 0.2989 0.5022 0.3080; 0.2801 0.8223 0.5009; 0.9918 0.7034 0.7082; 0.3006 0.5025 0.6914; 0.7146 0.1832 0.0000; 0.4987 0.1985 0.3053; 0.7958 0.9946 0.2978; 0.7854 0.3168 0.5000; 0.4992 0.1976 0.6919; 0.7977 0.9935 0.7067; 0.8014 0.7787 0.0072; 0.5082 0.7966 0.2082; 0.7023 0.5065 0.2067; 0.6986 0.7213 0.5072; 0.5090 0.7951 0.7996; 0.7042 0.5054 0.7978"}}, "run_times": ["a search with the learned potential PET-MAD, 3 runs (20 to 40 atoms): 67 to 149 s each on 16 vCPUs (AMD EPYC).", "PBEsol relaxation in VASP, 3 runs (40 atoms): 192 to 307 s each on 32 vCPUs (Intel Xeon).", "PBEsol forces on displaced atoms in VASP, 7 runs (40 atoms): 1,246 to 2,322 s each on 32 vCPUs (AMD EPYC, Intel Xeon).", "r²SCAN+rVV10 relaxation in VASP (40 atoms): 785 s on 32 vCPUs (Intel Xeon).", "PBEsol permittivity and Born charges by perturbation theory in VASP, 2 runs (40 atoms): 1,494 to 1,846 s each on 32 vCPUs (AMD EPYC).", "r²SCAN+rVV10 forces on displaced atoms in VASP, 5 runs (40 atoms): 878 to 1,518 s each on 32 vCPUs (AMD EPYC).", "r²SCAN+rVV10 relaxation under constant forces in VASP, 2 runs (40 atoms): 1,388 to 1,549 s each on 32 vCPUs (AMD EPYC, Intel Xeon).", "r²SCAN+rVV10 levels on a fine mesh in VASP (40 atoms): 957 s on 32 vCPUs (AMD EPYC).", "PBEsol relaxation under constant forces in VASP, 2 runs (40 atoms): 333 to 425 s each on 32 vCPUs (AMD EPYC).", "PBEsol levels on a fine mesh in VASP, 2 runs (40 atoms): 623 to 769 s each on 32 vCPUs (AMD EPYC).", "LDA relaxation in VASP (40 atoms): 530 s on 32 vCPUs (AMD EPYC).", "LDA forces on displaced atoms in VASP, 3 runs (40 atoms): 249 to 1,194 s each on 32 vCPUs (AMD EPYC, Intel Xeon).", "LDA permittivity and Born charges by perturbation theory in VASP (40 atoms): 2,116 s on 32 vCPUs (AMD EPYC).", "LDA relaxation under constant forces in VASP, 2 runs (40 atoms): 409 to 597 s each on 32 vCPUs (AMD EPYC).", "LDA levels on a fine mesh in VASP (40 atoms): 544 s on 32 vCPUs (AMD EPYC).", "HSE06 single point in VASP, 3 runs (20 to 40 atoms): 344 to 982 s each on 32 vCPUs (AMD EPYC, Intel Xeon).", "dielectric-dependent hybrid single point in VASP (40 atoms): 760 s on 32 vCPUs (Intel Xeon).", "PBEsol relaxation in VASP, 4 runs (20 atoms): 103 to 178 s each on 16 vCPUs (AMD EPYC, Intel Xeon).", "PBEsol forces on displaced atoms in VASP, 4 runs (20 atoms): 582 to 704 s each on 16 vCPUs (AMD EPYC, Intel Xeon).", "r²SCAN+rVV10 relaxation in VASP, 2 runs (20 atoms): 630 to 691 s each on 16 vCPUs (AMD EPYC).", "PBEsol permittivity and Born charges by perturbation theory in VASP, 2 runs (20 atoms): 832 to 872 s each on 16 vCPUs (AMD EPYC).", "r²SCAN+rVV10 forces on displaced atoms in VASP, 5 runs (20 atoms): 498 to 1,066 s each on 16 vCPUs (AMD EPYC, Intel Xeon).", "LDA relaxation in VASP, 2 runs (20 atoms): 141 to 183 s each on 16 vCPUs (AMD EPYC, Intel Xeon).", "LDA forces on displaced atoms in VASP, 3 runs (20 atoms): 151 to 623 s each on 16 vCPUs (AMD EPYC).", "PBEsol levels on a fine mesh in VASP, 2 runs (20 atoms): 107 to 136 s each on 16 vCPUs (Intel Xeon)."]}